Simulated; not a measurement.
{"formula": "V8Cr2Mn", "space_group": "C2/m", "property": "orbital make-up of the electronic states", "method": {"name": "r²SCAN, with Löwdin's projections of the states", "program": "our DFT code", "known_error": "In our tests on 61 crystals, our DFT code and VASP agreed within 0.05 eV on a centre and 1 point on a share nine times in ten, but another choice of orbitals often changes a share by 10 to 60% of itself, and typically moves a centre by 0.1 eV, or by 0.3 for an early metal's d and 0.7 for a metal's p."}, "notes": ["Our DFT code projects the states on free atoms' orbitals, made orthogonal by Löwdin's method, and our own script averages over energy, so counts and shares are approximate.", "A shell's centre is the mean energy of the middle 80% of its filled states, over all its element's atoms, and its marks are the means around their 10% and 90% points. Its count includes its share of the bonds, so a formally empty shell has one too.", "Energies are from the Fermi level, and states are counted down to −12 eV, or −17 for V 3d and Cr 3d. A shell may have gaps between its marks, so its centre is a mean and needn't be a level. Weight in a distant band can pull a mark far out, and the centre too.", "Densities of states are of both spins, and are converged to about 5%, except beside narrow peaks and in dips. Those at the Fermi level are averaged over about 0.1 eV, so beside a steep edge they take in its tail.", "The rest of the states lies in shells that aren't named, such as most elements' outer s, or in no orbital, as between the atoms. Most metals' empty p shells aren't projected on, so their neighbours' counts and shares take in part of that weight.", "The remaining notes are on the crystal's structure and ground state.", "r²SCAN puts the magnetic metals Cr, Fe and Co too low in energy beside many of their compounds, so one that has been made can seem unstable, most of all where that element is among its competing phases.", "r²SCAN can give a metal moments that are too large, or that the real one lacks, and can choose the wrong order."], "caution": "The crystal's structure or ground state is in some doubt; see the notes after the results.", "values": {"filled_shells": {"V 3d": {"electrons_per_atom": 4.0, "centre_eV": -1.59, "lower_mark_eV": -3.2, "upper_mark_eV": -0.4}, "Cr 3d": {"electrons_per_atom": 5.3, "centre_eV": -1.61, "lower_mark_eV": -3.1, "upper_mark_eV": -0.5}, "Mn 3d": {"electrons_per_atom": 5.9, "centre_eV": -1.89, "lower_mark_eV": -3.2, "upper_mark_eV": -0.6}}, "states_at_the_fermi_level_per_eV_per_atom": 0.88, "mean_states_per_eV_per_atom_in_ranges_from_the_fermi_level": {"−1.5 to 0 eV": 1.59, "−0.3 to 0 eV": 1.08, "0 to 0.3 eV": 0.77, "0 to 1.5 eV": 0.78}, "shares_at_the_fermi_level_percent": {"V 3d": 67, "Cr 3d": 13, "Mn 3d": 5, "the rest": 16}, "states_at_the_fermi_level_per_eV_per_atom_of_its_element": {"V 3d": 0.8, "Cr 3d": 0.62, "Mn 3d": 0.46}}, "structure": {"cell": {"a": 13.69, "b": 4.181, "c": 4.882, "beta": 90.62}, "sites": [["V", "4i", 0.0903, 0, 0.4433], ["V", "4i", 0.1803, 0, 0.9119], ["V", "4i", 0.277, 0, 0.3769], ["V", "4i", 0.457, 0, 0.2637], ["Cr", "4i", 0.3634, 0, 0.819], ["Mn", "2a", 0, 0, 0]], "relaxed_in": "r²SCAN", "starting_structure": "a calculated one from the Alexandria database"}, "ground_state": {"method": "r²SCAN", "program": "our DFT code", "energy_above_hull_meV_per_atom": 16, "magnetic_order": "ferrimagnetic", "kind_of_order_is_decided_in_this_method": false}, "notes_on_the_results": {"notes": ["Within 1.5 eV of the Fermi level the density of states, per eV and atom and averaged over about 0.1 eV, is highest (1.90) at the lower end of that range. Within 1.5 eV of the Fermi level it is lowest (0.50) at +0.70 eV.", "The remaining notes are on the crystal's structure and ground state.", "The magnetic order is undecided, since the lowest states are too close to rank with confidence."]}, "run_times": {"this_property": ["Our DFT code, r²SCAN single point with density of states (11 atoms, 567 k-points, 4,046-point k-mesh for the density of states, spin-polarised): 3.7 min on 16 vCPUs (AMD EPYC)."]}}